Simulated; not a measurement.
{"formula": "K2MgCrF6", "space_group": "I4/mmm", "property": "magnetic ground state among collinear orders", "method": {"name": "r²SCAN+U (U = 1 eV on Cr)", "program": "our DFT code", "known_error": "On oxides and halides with a U in our tests, it told rightly whether a magnet has a net moment or is an antiferromagnet in 158 of 184, missed measured ordered moments by 0.3 μB on average, and gave an order to 10 of 11 that really have none. Its competing phases and elements may have used any of our builds. Put on one zero, their energies agreed within 0.13 meV per atom in nine of ten, but about one magnetic run in fifty ended in another state."}, "notes": ["The moments are spins alone, and a site's is that within a sphere whose radius is about 0.4 of its atom's shortest bond.", "In our tests on five chlorides and bromides, the gap in r²SCAN with a U was up to 1.5 eV too narrow. We have tested no fluoride, whose gap may be several eV too narrow."], "caution": "Some of these results are doubtful; see the notes after them.", "values": {"magnetic_order": "ferromagnetic", "kind_of_order_is_decided_in_this_method": false, "net_moment_μB_per_formula_unit": 4.0, "magnetisation_T": 0.34, "site_moments_μB": {"Cr": 3.12}, "list_of_orders": [{"order": "parallel spins", "energy_meV_per_magnetic_atom": 0}, {"order": "spins opposed in all of the Cr–Cr pairs at 5.62 Å and half at 5.86 Å", "energy_meV_per_magnetic_atom": 0.2}, {"order": "spins opposed in half of the Cr–Cr pairs at 5.62 Å and half at 5.86 Å", "energy_meV_per_magnetic_atom": 0.2}, {"order": "spins opposed in none of the Cr–Cr pairs at 5.62 Å and all at 5.86 Å", "energy_meV_per_magnetic_atom": 0.6}]}, "structure": {"cell": {"a": 5.625, "c": 8.617}, "sites": [["K", "4d", 0, 0.5, 0.25], ["Mg", "2a", 0, 0, 0], ["Cr", "2b", 0, 0, 0.5], ["F", "4e", 0, 0, 0.2271], ["F", "8h", 0.2501, 0.2501, 0]], "relaxed_in": "r²SCAN+U (U = 1 eV on Cr)", "starting_structure": "a calculated one from the Alexandria database"}, "ground_state": {"method": "r²SCAN+U", "program": "our DFT code", "energy_above_hull_meV_per_atom": 34}, "repeats": [{"of": "relaxation and ground state", "report": ["VASP relaxed K₂MgCrF₆ again in r²SCAN+U, from our DFT code's structure and magnetic order, with VASP's own PAW files. Our DFT code's values are in brackets.", "It has space group I4/mmm, with a = 5.619 Å (5.625 Å), c = 8.596 Å (8.617 Å), and no atom shifted by more than 0.004 Å within the cell.", "Formation energy: −3.216 eV per atom (−3.225).", "Volume: 13.57 Å³ per atom (13.63).", "Gap: 2.20 eV (2.22).", "Net moment: 4.00 μB per formula unit (4.00).", "Largest site moment: 3.13 μB (3.12).", "VASP's U acts within its atomic spheres, on other orbitals than our DFT code's, so the codes differ more than they would without a U. VASP's fitted energies for Cr and F were matched to our DFT code's results, so the formation energies agree partly by construction.", "The repeat ended in the magnetic order that it was started in.", "VASP can't search for the lowest filling of the d orbitals, so it was started from the one that our DFT code found, and kept that. Started from free atoms instead, it finds the same filling."], "run_times": {"this_calculation": ["The learned potential PET-OMat, finite-difference Hessian to precondition DFT's relaxation (10 atoms): 9 s on 4 vCPUs (Intel Xeon).", "VASP, r²SCAN+U relaxation (10 atoms, 432 k-points, spin-polarised, 3 steps): 11 min on 16 vCPUs (AMD EPYC).", "VASP, r²SCAN+U single point (10 atoms, 432 k-points, spin-polarised): 3.8 min on 16 vCPUs (AMD EPYC).", "VASP, r²SCAN+U single point with band energies (10 atoms, 432 k-points, bands at 78 k-points, spin-polarised): 7.0 min on 16 vCPUs (AMD EPYC).", "Together these used 5.9 vCPU-hours."]}}], "notes_on_the_results": {"notes": ["By their coarse meshes of k-points, the list's energies can be several meV off.", "The lowest orders that were compared lie within 1 meV per magnetic atom of each other, so in this method the crystal would order only below about 10 K, if at all, unless other pairs of spins couple more strongly.", "The lowest calculated mixture of competing phases rests on the fitted energy of Cr, with which that metal's compounds are usually off by 0.1 eV for each of its atoms, and seldom by over 0.3. Alloys and other metal-rich compounds of Cr are left out in r²SCAN+U, and one of them might lower the mixture.", "The magnetic order is undecided, since the lowest states are too close to rank with confidence. One of them has opposed spins and no net moment, and the values are for another.", "This is the lowest state found from four collinear starts. The list's distances and energies, per Cr, are from rougher runs with fewer k-points, on the structure relaxed from parallel spins. With the full k-points, and relaxed only where that promised a gain, the best other state lies 0.2 meV per Cr higher. The gap depends on the order: in r²SCAN+U and on the same k-points, another state, with opposed spins and no net moment, has a gap that is 0.16 eV wider.", "The electrons with a U may settle in several states, and this is the lowest that a search found in this cell."]}}